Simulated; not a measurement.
{"formula": "BaYb2NiO5", "space_group": "Immm", "property": "band gap and magnetic moments under pressure", "method": {"name": "r²SCAN+U (U = 2.4 eV on Ni), from cells of slightly less and more volume with the shape and atoms relaxed, at 0 K", "program": "dft", "known_error": "In our tests of r²SCAN on nine mostly stiff crystals without moments, the gap's dE/d ln V was on average 1.0 eV from the measured one and its dE/dP 7 meV per GPa, though a soft crystal's error per GPa can be many times that, and those tests say nothing of a magnet's slopes."}, "notes": ["The slopes leave out spin–orbit coupling, which can change them.", "The remaining notes are on the crystal's structure and ground state.", "A real form can lie above another if it is made at high pressure or temperature. DFT can also misrank two forms, as r²SCAN puts rutile above anatase, and hcp Co above bcc.", "r²SCAN binds trivalent Yb too weakly, by about 0.6 eV for each Yb atom beyond its usual error, and divalent YbCl₂ by 0.4, in our tests against measurement. It also puts Yb's filled 4f levels too high, which narrows the gap of a compound of divalent Yb or closes it.", "Beside the open 4f shell of trivalent Ce, Eu or Yb, the gap in r²SCAN+U usually opens at the 4f levels, and was 4 to 8 times too narrow in our tests on five oxides.", "r²SCAN+U can choose the wrong magnetic order, or give one to a crystal that really has none."], "caution": "Some of these results are doubtful; see the notes after them.", "structure": {"cell": {"a": 3.748, "b": 5.688, "c": 11.195}, "sites": [["Ba", "2a", 0, 0, 0], ["Yb", "4j", 0.5, 0, 0.2968], ["Ni", "2c", 0.5, 0.5, 0], ["O", "2d", 0.5, 0, 0.5], ["O", "8l", 0, 0.2394, 0.3496]], "relaxed_in": "r²SCAN+U (U = 2.4 eV on Ni)", "starting_structure": "a measured one from the Crystallography Open Database"}, "values": {"gap_slope_with_pressure_meV_per_GPa": null, "gap_slope_with_log_volume_eV": null, "least_direct_gap_slope_with_log_volume_eV": null, "log_moment_slope_with_log_volume": null, "hydrostatic_bulk_modulus_GPa": null}, "ground_state": {"method": "r²SCAN+U", "program": "dft", "energy_above_hull_meV_per_atom": 21, "band_gap_eV": 0.35, "band_gap_with_spin_orbit_eV": 0.4, "magnetic_order": "antiferromagnetic"}, "notes_on_the_results": {"notes": ["Under pressure the energy jumps in a strained cell, as it does where the electrons end in another state, so no slope is given.", "Its elastic constants didn't settle whether the structure is mechanically stable, and these results are for it with its symmetry kept.", "The remaining notes are on the crystal's structure and ground state.", "Another structure of this formula, a measured one (COD 1006038) in space group Pnma, lies 21 meV per atom below the crystal."]}, "run_times": {"this_property": ["r²SCAN+U relaxation in a fixed cell, with its SCF unconverged, 2 runs (18 atoms, 180 k-points, spin-polarised): 4.0 to 6.8 min each on 16 vCPUs (AMD EPYC).", "r²SCAN+U relaxation in a fixed cell, 2 runs (18 atoms, 180 k-points, spin-polarised): 6.1 min (1 step) and 30 min (6 steps) on 32 vCPUs (AMD EPYC).", "Together these used 22 vCPU-hours."]}}